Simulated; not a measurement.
{"material": "amorphous SiO₂/largely crystalline HfO₂ with an oxide layer of 75% Y and 25% Lu", "family": "dipole layers between amorphous silica and largely crystalline hafnia", "design": {"dopant": "Y", "codopant": "Lu", "share": 25}, "added_cations_1e14_per_cm2": {"Lu": 1.81, "Y": 5.44}, "method": "Learned potentials made this structure. NEP89 quenched the two films, and PET-MAD relaxed them, and then, with every mass set to 25 u, melted the middle of the stack at 5000 K, held it at 3200 K for 4.5 ps, cooled it to 1400 K in 9 ps and then to 100 K, and relaxed it. r²SCAN at 500 eV (PAW, Γ point, dipole correction) then relaxed it for up to 12 steps, towards 0.12 eV/Å. Atoms tagged 0 stayed where the potentials put them, and those tagged 2 moved as one body. The undoped stacks' and crystalline oxides' values were calculated beforehand in the DFT code, with the same PAW files. A threshold shift is the vacuum step of a blank, which is the same stack with a layer of HfO₂, less this stack's.", "check_against_measurements": "This method missed its check: for six elements, differences between mean shifts were 0.32 V off, where 0.25 was allowed and predicting no change gives 0.44. That supports a large change's direction, and not its size. The other quantities are unchecked. No measured shift was compared for Lu. Measured with Y alone, in other stacks: −0.14 V for 0.1 nm of its oxide, and −0.22 V for 0.7 nm (Zheng et al., IEEE Transactions on Electron Devices, 2022).", "limits": "There is no silicon channel, gate metal or fixed charge, and the layer was put at the interface by hand. The potentials have no explicit long-range electrostatics. PET-MAD's energies favour large dipoles more than r²SCAN's do, so it probably exaggerates differences between layers. The slab's free faces can set its gap. The melt's height is fixed by an assumed volume for each oxide, which the added thickness mostly repeats.", "note": "This is one small glass. Its step scatters from glass to glass by 0.6 to 1.2 V, depending on the layer, so only the mean of many is a prediction. A state's shares are as the DFT code divides it among the atoms, and another division would give other shares.", "zero_of_the_shifts": "The blank only adds HfO₂ to HfO₂, which should shift nothing, yet its vacuum step lies 0.26 ± 0.05 V from that of the stack with no layer, for an unknown cause. So the zero of these shifts is unsure by about that much, and those from the blank were mostly more negative than the measured ones.", "threshold_shift_of_all_cells_V": {"mean": -0.288, "standard_error": 0.077, "cells": 128, "mean_from_the_stack_with_no_layer": -0.024}, "r2SCAN": {"vacuum_step_hafnia_less_silica_eV": -0.855, "slab_gap_eV": 4.311, "highest_filled_state_shares": {"Si": 0.03, "O": 0.91, "Hf": 0.0, "Y": 0.01, "Lu": 0.04}, "lowest_empty_state_shares": {"Si": 0.0, "O": 0.4, "Hf": 0.6, "Y": 0.0, "Lu": 0.0}, "threshold_shift_V": -1.449, "largest_force_left_eV_per_angstrom": 0.128, "dopants": {"Lu": {"effective_coordination_number": 4.29, "oxygen_bond_angstrom": 2.146, "share_of_its_oxygens_on_Si": 1.0, "share_of_its_oxygens_on_Hf": 0.0}, "Y": {"effective_coordination_number": 6.02, "oxygen_bond_angstrom": 2.296, "share_of_its_oxygens_on_Si": 0.52, "share_of_its_oxygens_on_Hf": 0.52}}, "Si_O_Si_bridges": 39, "oxygens_on_one_Si": 18, "O_O_bonds": 0}, "structure_from_the_learned_potentials": {"cell_angstrom": [10.5, 10.5, 29.0], "elements": "Si O Si Si Si O O Si O O Si O O O O O Si O Si O O O O Si O Si Si O O O O Si O O O Si Si Si O O O Si Si Si Si O Si O O O O O O Si O O Si O O O O O O O O O Si O O Si O O Hf Hf O O O O Hf O Hf O O O O O O O Hf O O O O Hf Hf O O O Hf Hf O O Hf Hf O O O Hf O O O O O O O Hf Hf O Hf O O O O O O O O Hf O Hf O Hf Hf O O Hf O Hf O Hf O Hf Hf O Y O Y O Y O O O Lu O Lu Y O O O Y O O O Y", "tags": "00010100000110000111010101100011010000111011011010101100001101001110101121222121112211121121222212212221221122112221221111221112121121122122111111111111111111111111", "positions_angstrom": [[4.517, 4.554, 6.148], [3.075, 4.313, 6.841], [4.161, 9.939, 6.165], [5.304, 9.838, 10.838], [8.043, 7.101, 6.231], [4.37, 0.511, 10.186], [4.951, 3.144, 5.492], [3.866, 0.668, 8.646], [1.1, 3.578, 8.508], [8.564, 9.489, 8.597], [5.426, 1.963, 6.509], [8.836, 7.689, 13.757], [8.771, 0.104, 13.617], [9.339, 2.092, 8.236], [1.422, 2.11, 6.401], [8.844, 5.83, 5.634], [1.598, 0.598, 6.982], [6.83, 10.082, 10.415], [2.098, 1.258, 16.737], [9.331, 0.347, 10.841], [9.036, 8.365, 6.293], [0.724, 0.3, 12.81], [6.899, 2.22, 7.074], [9.892, 4.046, 14.641], [2.257, 0.732, 8.46], [4.628, 6.952, 10.873], [8.404, 9.694, 10.216], [7.51, 6.721, 7.728], [4.508, 1.939, 7.862], [8.569, 0.456, 6.339], [0.544, 7.431, 12.067], [2.113, 7.247, 12.537], [5.689, 4.797, 7.255], [9.425, 2.255, 12.461], [2.621, 10.382, 5.946], [6.006, 6.187, 8.027], [9.541, 4.578, 6.35], [8.461, 1.982, 6.855], [3.075, 6.627, 11.28], [5.553, 6.029, 9.641], [8.715, 8.458, 11.192], [9.264, 9.726, 7.129], [6.793, 4.121, 14.727], [10.47, 3.407, 11.983], [1.624, 3.633, 6.955], [8.702, 6.044, 11.647], [9.405, 7.361, 12.222], [5.227, 0.574, 5.694], [6.584, 4.036, 13.156], [0.638, 4.596, 6.091], [2.873, 8.705, 12.814], [5.017, 7.252, 7.306], [5.735, 3.33, 15.635], [4.067, 9.407, 13.623], [9.304, 4.631, 7.983], [4.519, 5.859, 5.157], [5.155, 7.275, 5.68], [0.322, 10.137, 7.174], [4.708, 8.45, 10.279], [3.33, 0.213, 17.009], [6.736, 7.377, 5.296], [0.198, 2.707, 14.991], [4.384, 8.617, 5.259], [4.37, 9.854, 7.805], [5.616, 6.682, 12.096], [9.904, 3.72, 10.45], [9.727, 0.657, 12.415], [8.979, 3.137, 5.833], [5.318, 9.75, 12.502], [10.008, 3.449, 8.868], [3.718, 0.371, 14.205], [1.763, 9.938, 18.607], [3.652, 2.875, 22.323], [2.041, 6.36, 19.616], [8.895, 1.464, 21.837], [3.654, 1.502, 23.797], [1.905, 3.993, 22.021], [3.609, 2.469, 20.155], [0.153, 2.878, 22.318], [5.27, 7.792, 18.02], [5.342, 1.275, 19.72], [10.303, 5.272, 15.613], [5.401, 1.464, 21.837], [3.65, 6.762, 23.768], [2.956, 2.436, 15.951], [2.274, 7.562, 18.031], [7.052, 7.892, 20.069], [1.907, 9.249, 22.009], [5.425, 6.456, 19.666], [3.827, 5.855, 16.175], [7.153, 4.323, 23.841], [0.163, 7.798, 20.011], [3.649, 4.32, 23.843], [0.156, 8.133, 22.289], [5.401, 5.471, 23.407], [8.901, 3.99, 22.026], [5.868, 5.314, 17.835], [3.658, 9.559, 23.827], [8.906, 0.208, 23.415], [0.06, 8.964, 18.306], [5.4, 3.99, 22.031], [0.155, 4.323, 23.836], [7.155, 8.129, 22.293], [5.473, 6.901, 16.133], [0.152, 6.762, 23.761], [5.398, 6.718, 21.815], [3.76, 5.292, 19.527], [8.935, 6.382, 19.739], [5.41, 9.247, 22.012], [1.905, 6.722, 21.811], [1.56, 2.114, 18.071], [5.485, 10.323, 18.088], [7.15, 1.505, 23.798], [0.157, 9.56, 23.827], [0.155, 1.504, 23.788], [8.889, 1.158, 19.683], [3.657, 8.13, 22.291], [7.15, 6.763, 23.769], [7.193, 3.856, 18.516], [1.704, 4.915, 17.853], [0.211, 5.282, 19.908], [7.199, 0.079, 19.843], [8.897, 6.719, 21.812], [7.159, 9.56, 23.832], [5.522, 2.557, 18.119], [0.861, 0.553, 16.005], [10.483, 0.076, 19.999], [1.904, 5.471, 23.4], [8.747, 7.654, 18.207], [7.15, 2.876, 22.324], [7.17, 2.631, 20.153], [7.152, 9.118, 18.35], [8.902, 5.47, 23.402], [8.926, 10.235, 17.881], [8.919, 4.986, 18.122], [5.408, 0.208, 23.416], [1.908, 1.466, 21.835], [0.123, 3.812, 18.504], [8.905, 9.248, 22.01], [1.908, 0.208, 23.413], [7.133, 8.278, 16.219], [1.88, 1.071, 19.844], [3.65, 9.192, 18.483], [0.147, 2.633, 20.157], [3.872, 4.103, 17.524], [3.727, 0.001, 20.002], [7.161, 9.278, 14.125], [2.143, 6.477, 13.921], [9.146, 1.18, 15.799], [0.166, 8.036, 16.493], [3.703, 7.809, 20.163], [1.489, 2.995, 12.217], [6.926, 5.203, 11.532], [7.049, 0.459, 15.54], [1.864, 1.66, 13.828], [5.116, 1.227, 16.069], [7.16, 5.281, 20.0], [10.087, 4.55, 13.118], [4.877, 8.467, 14.731], [1.703, 6.467, 16.008], [8.9, 2.463, 18.015], [6.867, 5.72, 15.248], [8.343, 3.554, 15.091], [8.877, 6.928, 15.966]]}, "structure_after_r2SCAN": {"cell_angstrom": [10.5, 10.5, 29.0], "elements": "Si O Si Si Si O O Si O O Si O O O O O Si O Si O O O O Si O Si Si O O O O Si O O O Si Si Si O O O Si Si Si Si O Si O O O O O O Si O O Si O O O O O O O O O Si O O Si O O Hf Hf O O O O Hf O Hf O O O O O O O Hf O O O O Hf Hf O O O Hf Hf O O Hf Hf O O O Hf O O O O O O O Hf Hf O Hf O O O O O O O O Hf O Hf O Hf Hf O O Hf O Hf O Hf O Hf Hf O Y O Y O Y O O O Lu O Lu Y O O O Y O O O Y", "tags": "00010100000110000111010101100011010000111011011010101100001101001110101121222121112211121121222212212221221122112221221111221112121121122122111111111111111111111111", "positions_angstrom": [[4.517, 4.554, 6.148], [3.075, 4.313, 6.841], [4.161, 9.939, 6.165], [5.544, 9.974, 10.7], [8.043, 7.101, 6.231], [4.419, 0.522, 10.162], [4.951, 3.144, 5.492], [3.866, 0.668, 8.646], [1.1, 3.578, 8.508], [8.564, 9.489, 8.597], [5.426, 1.963, 6.509], [9.121, 7.583, 13.459], [9.368, -0.104, 13.399], [9.339, 2.092, 8.236], [1.422, 2.11, 6.401], [8.844, 5.83, 5.634], [1.598, 0.598, 6.982], [7.01, 10.519, 10.324], [2.383, 1.316, 16.265], [9.688, 0.338, 10.635], [9.036, 8.365, 6.293], [1.242, 0.438, 12.366], [6.899, 2.22, 7.074], [10.05, 4.099, 14.446], [2.257, 0.732, 8.46], [4.901, 7.064, 10.777], [8.502, 9.88, 10.163], [7.51, 6.721, 7.728], [4.508, 1.939, 7.862], [8.569, 0.456, 6.339], [0.73, 7.782, 11.644], [2.27, 7.467, 12.178], [5.689, 4.797, 7.255], [9.702, 2.157, 12.399], [2.621, 10.382, 5.946], [6.006, 6.187, 8.027], [9.541, 4.578, 6.35], [8.461, 1.982, 6.855], [3.307, 6.859, 10.99], [5.648, 6.015, 9.612], [8.587, 8.695, 11.267], [9.264, 9.726, 7.129], [7.042, 4.155, 14.339], [10.515, 3.462, 11.858], [1.624, 3.633, 6.955], [9.062, 6.262, 11.087], [9.622, 7.508, 11.906], [5.227, 0.574, 5.694], [7.002, 3.999, 12.756], [0.638, 4.596, 6.091], [3.101, 8.846, 12.557], [5.017, 7.252, 7.306], [5.885, 3.408, 15.144], [4.285, 9.525, 13.391], [9.304, 4.631, 7.983], [4.519, 5.859, 5.157], [5.155, 7.275, 5.68], [0.322, 10.137, 7.174], [5.212, 8.513, 10.109], [3.633, 0.34, 16.621], [6.736, 7.377, 5.296], [0.446, 2.812, 14.725], [4.384, 8.617, 5.259], [4.37, 9.854, 7.805], [5.882, 6.74, 11.996], [9.763, 3.708, 10.412], [10.185, 0.61, 12.188], [8.979, 3.137, 5.833], [5.587, 9.794, 12.33], [10.008, 3.449, 8.868], [3.987, 0.528, 13.865], [2.043, 9.914, 18.098], [3.92, 2.846, 21.794], [2.344, 6.342, 19.094], [9.163, 1.435, 21.309], [3.922, 1.473, 23.269], [2.172, 3.964, 21.492], [3.87, 2.446, 19.607], [0.421, 2.849, 21.79], [5.56, 7.808, 17.554], [5.618, 1.27, 19.191], [10.575, 5.302, 15.359], [5.668, 1.435, 21.308], [3.918, 6.733, 23.24], [3.211, 2.533, 15.508], [2.622, 7.548, 17.517], [7.314, 7.878, 19.573], [2.175, 9.22, 21.48], [5.707, 6.445, 19.165], [4.096, 5.877, 15.635], [7.42, 4.294, 23.313], [0.45, 7.78, 19.513], [3.917, 4.291, 23.315], [0.423, 8.103, 21.761], [5.668, 5.442, 22.878], [9.168, 3.96, 21.498], [6.173, 5.347, 17.307], [3.926, 9.529, 23.299], [9.173, 0.179, 22.886], [0.307, 8.998, 17.861], [5.668, 3.961, 21.502], [0.422, 4.294, 23.307], [7.423, 8.1, 21.765], [5.729, 6.923, 15.681], [0.419, 6.733, 23.232], [5.666, 6.688, 21.286], [4.064, 5.28, 19.01], [9.213, 6.367, 19.244], [5.677, 9.218, 21.483], [2.172, 6.693, 21.282], [1.761, 2.108, 17.58], [5.778, 10.336, 17.564], [7.417, 1.475, 23.27], [0.424, 9.531, 23.299], [0.422, 1.474, 23.26], [9.164, 1.176, 19.17], [3.924, 8.101, 21.762], [7.417, 6.734, 23.241], [7.477, 3.866, 18.006], [2.015, 4.922, 17.376], [0.492, 5.277, 19.395], [7.478, 0.075, 19.34], [9.164, 6.69, 21.283], [7.427, 9.53, 23.304], [5.818, 2.572, 17.602], [1.233, 0.596, 15.424], [10.748, 0.065, 19.474], [2.172, 5.442, 22.871], [9.019, 7.701, 17.765], [7.417, 2.847, 21.796], [7.442, 2.618, 19.632], [7.414, 9.124, 17.871], [9.17, 5.441, 22.873], [9.191, 10.274, 17.358], [9.18, 5.021, 17.632], [5.675, 0.179, 22.887], [2.176, 1.437, 21.307], [0.402, 3.835, 17.983], [9.172, 9.218, 21.481], [2.176, 0.179, 22.884], [7.406, 8.322, 15.757], [2.174, 1.055, 19.323], [3.932, 9.195, 17.974], [0.395, 2.632, 19.639], [4.177, 4.131, 16.976], [4.016, -0.021, 19.501], [7.521, 9.288, 13.686], [2.182, 6.559, 13.46], [9.45, 1.153, 15.388], [0.44, 8.075, 16.064], [3.973, 7.796, 19.651], [1.582, 3.263, 11.951], [7.278, 5.331, 11.258], [7.343, 0.539, 14.975], [2.175, 1.881, 13.494], [5.43, 1.273, 15.605], [7.428, 5.263, 19.503], [10.001, 4.604, 12.911], [5.005, 8.577, 14.518], [1.975, 6.516, 15.571], [9.173, 2.489, 17.523], [7.122, 5.763, 14.762], [8.528, 3.591, 14.911], [9.139, 6.948, 15.616]]}, "run_times": ["melt and quench of 2 cells with the learned potential PET-MAD, 64 runs (164 atoms): 2,551 to 5,134 s each on 4 vCPUs (AMD EPYC, Intel Xeon).", "r²SCAN relaxation, 128 runs (164 atoms): 140 to 786 s each on 16 vCPUs (AMD EPYC, Intel Xeon).", "HSE06 single point, 4 runs (164 atoms): 558 to 772 s each on 16 vCPUs (AMD EPYC)."]}